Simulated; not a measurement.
{"formula": "BaCuZnGa2", "space_group": "I-4m2", "property": "Bader charges", "method": {"name": "r²SCAN, with Bader's analysis of the density", "program": "our DFT code", "known_error": "In our tests on over 100 crystals, our DFT code's and VASP's mean charges of an element differed by 0.01 e in the median, and by about 0.3 e at most, in perchlorates, where our DFT code's match a calculation with all the electrons."}, "notes": ["A Bader charge is not an oxidation state: in a salt it's usually smaller, and in an alloy it also counts how the atoms share the space.", "Our own script averages the atoms' charges, and gives any maximum of the density on a bond between two like atoms of a non-metal or metalloid to those atoms.", "Electrons between the atoms, as in an electride, count as an atom's unless the density has a maximum there."], "structure": {"cell": {"a": 4.5, "c": 10.504}, "sites": [["Ba", "2a", 0, 0, 0], ["Cu", "2c", 0, 0.5, 0.25], ["Zn", "2d", 0, 0.5, 0.75], ["Ga", "4e", 0, 0, 0.3668]], "relaxed_in": "r²SCAN", "starting_structure": "a calculated one from the Alexandria database"}, "values": {"mean_charges_e": {"Ba": 1.22, "Cu": -0.34, "Zn": -0.16, "Ga": -0.37}, "mean_basin_volumes_Å3": {"Ba": 25.8, "Cu": 18.3, "Zn": 18.3, "Ga": 21.9}}, "ground_state": {"method": "r²SCAN", "program": "our DFT code", "energy_above_hull_meV_per_atom": 84, "magnetic_order": "none"}, "run_times": {"this_property": ["Our DFT code, r²SCAN single point with Bader charges (5 atoms, 864 k-points): 25 s on 4 vCPUs (AMD EPYC)."]}}